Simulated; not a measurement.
{"formula": "NiWO4", "space_group": "P2_1/c", "property": "Bader charges", "method": {"name": "r²SCAN+U (U = 2.4 eV on Ni and 3 eV on W), with Bader's analysis of the density", "program": "our DFT code", "known_error": "In our tests on over 100 crystals, our DFT code's and VASP's mean charges of an element differed by 0.01 e in the median, and by about 0.3 e at most, in perchlorates, where our DFT code's match a calculation with all the electrons."}, "notes": ["Sites are numbered by element in the order of the structure's list, and are given only where an element's atoms differ by 0.05 e or more.", "A Bader charge is not an oxidation state: in a salt it's usually smaller, and in an alloy it also counts how the atoms share the space.", "Our own script averages the atoms' charges, and gives any maximum of the density on a bond between two like atoms of a non-metal or metalloid to those atoms.", "The values leave out spin–orbit coupling.", "The remaining notes are on the crystal's structure and ground state.", "In our tests on oxides of divalent Mn or Ni, the gap in r²SCAN with a U was mostly too narrow, by up to 1.8 eV.", "r²SCAN+U can choose the wrong magnetic order, or give one to a crystal that really has none."], "caution": "The crystal's structure or ground state is in some doubt; see the notes after the results.", "values": {"mean_charges_e": {"Ni": 1.4, "W": 3.23, "O": -1.16}, "charges_of_unlike_sites_e": {"O1": -1.13, "O2": -1.19}, "mean_basin_volumes_Å3": {"Ni": 8.9, "W": 8.5, "O": 12.0}}, "structure": {"cell": {"a": 5.531, "b": 4.684, "c": 5.539, "beta": 114.06}, "sites": [["Ni", "2a", 0, 0, 0], ["W", "2d", 0.5, 0, 0.5], ["O", "4e", 0.1769, 0.1879, 0.3755], ["O", "4e", 0.3634, 0.7121, 0.6727]], "relaxed_in": "r²SCAN+U (U = 2.4 eV on Ni and 3 eV on W)", "starting_structure": "a calculated one from the Alexandria database"}, "ground_state": {"method": "r²SCAN+U", "program": "our DFT code", "energy_above_hull_meV_per_atom": 88, "magnetic_order": "antiferromagnetic"}, "notes_on_the_results": {"notes": ["The remaining notes are on the crystal's structure and ground state.", "The crystal lies 88 meV per atom above another structure of this formula, a measured one (COD 8103678) in space group P2/c."]}, "run_times": {"this_property": ["Our DFT code, r²SCAN+U single point with Bader charges (24 atoms, 144 k-points, spin-polarised): 71 s on 16 vCPUs (AMD EPYC)."]}}